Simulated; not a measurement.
{"series": "Al(N(CH3)2)2(CH3)* → Al(N(CH3)2)(CH3)* + N(CH3)2*, on the clean faces of conductors", "what_changes": "the face", "about": "These values are gathered from the members' own records, and the series may have further members that aren't given here. A pair of members is compared in the methods that have both. The methods disagree on it if two put it in opposite orders, each by more than any stated margin, and it's otherwise too close to tell if one is within that margin. Signs are counted likewise. A percentage is null where the mean size is within the margin. Agreement between methods doesn't show that they're right.", "quantities": [{"quantity": "the reaction's energy, in eV", "methods_and_checks": ["Plane-wave PAW DFT. rev-vdW-DF2 made the structures and vibrations, from starts that learned potentials proposed, and r²SCAN+rVV10, optB88-vdW and RPBE are single points on those structures. optB88-vdW is close kin to rev-vdW-DF2, so their agreement shows little, and RPBE has no dispersion, so it binds large fragments too weakly. A star marks what is adsorbed. Each fragment is alone in its cell on a clean face, where a film that grows is crowded and rough. Energies are electronic, with no zero-point energy unless they say so. Against 9 binding energies of H, O and small molecules on Ru, Rh and Ir, derived from measurements, the mean absolute error was 0.33 eV (29% of the mean size) in rev-vdW-DF2, 0.49 (43%) in r²SCAN+rVV10, 0.33 (29%) in optB88-vdW and 0.29 (25%) in RPBE. In rev-vdW-DF2, all of them were too strong. RPBE's error is mostly that of NH₃ and two alkanes, which it binds too weakly or not at all. In rev-vdW-DF2, 7 differences between them of over 0.2 eV (0.61 on average) were 25% off, and 100% had the right sign. So rev-vdW-DF2 missed our pass mark (0.2 eV and 25%, with differences under 50% off and 85% right in sign). Trends between faces are barely tested. No measured case had a halogen, a precursor or a large ligand, or was on Mo or a compound. In all 26 whole reactions that were checked against tabulated enthalpies (of metal halides, carbonyls and RuO₄), all four methods put the way from the gaseous precursor to the film too far uphill, by a mean 1.6 to 1.9 eV a molecule (47% to 57% of the mean size). Their spread doesn't show this error, and how it's shared among the steps is unknown."], "members": [{"member": "Al₃Ta(110)", "rev-vdW-DF2": 0.3, "r²SCAN+rVV10": 0.35, "optB88-vdW": 0.34, "RPBE": 0.1}, {"member": "Al₃Ti(110)", "rev-vdW-DF2": -0.02, "r²SCAN+rVV10": -0.02, "optB88-vdW": 0.02, "RPBE": -0.17}, {"member": "D0₂₃-ZrAl₃(110)", "rev-vdW-DF2": -0.36, "r²SCAN+rVV10": -0.34, "optB88-vdW": -0.3, "RPBE": -0.5}, {"member": "γ-TiAl(110)", "rev-vdW-DF2": 0.1, "r²SCAN+rVV10": 0.14, "optB88-vdW": 0.14, "RPBE": 0.0}], "agreement": {"margin": 0.05, "all methods but RPBE": {"on_each_member's_sign": {"agree": 3, "disagree": 0, "too_close_to_tell": 1}, "on_each_pair's_order": {"agree": 6, "disagree": 0}}, "all methods": {"on_each_member's_sign": {"agree": 2, "disagree": 0, "too_close_to_tell": 2}, "on_each_pair's_order": {"agree": 6, "disagree": 0}}, "r²SCAN+rVV10 against rev-vdW-DF2": {"on_each_member's_sign": {"agree": 3, "disagree": 0, "too_close_to_tell": 1}, "on_each_pair's_order": {"agree": 6, "disagree": 0}, "mean_difference": 0.0275, "mean_absolute_difference_as_percent_of_the_mean_size": 14.1, "mean_absolute_difference_in_changes_between_members_as_percent_of_their_mean_size": 8.1}, "optB88-vdW against rev-vdW-DF2": {"on_each_member's_sign": {"agree": 3, "disagree": 0, "too_close_to_tell": 1}, "on_each_pair's_order": {"agree": 6, "disagree": 0}, "mean_difference": 0.045, "mean_absolute_difference_as_percent_of_the_mean_size": 23.1, "mean_absolute_difference_in_changes_between_members_as_percent_of_their_mean_size": 2.9}, "RPBE against rev-vdW-DF2": {"on_each_member's_sign": {"agree": 2, "disagree": 0, "too_close_to_tell": 2}, "on_each_pair's_order": {"agree": 6, "disagree": 0}, "mean_difference": -0.148, "mean_absolute_difference_as_percent_of_the_mean_size": 75.6, "mean_absolute_difference_in_changes_between_members_as_percent_of_their_mean_size": 14.8}}}, {"quantity": "the barrier, as the rise from the reactants to the highest of them, the top and the products, in eV", "methods_and_checks": ["Plane-wave PAW DFT. rev-vdW-DF2 made the structures and vibrations, from starts that learned potentials proposed, and r²SCAN+rVV10, optB88-vdW and RPBE are single points on those structures. optB88-vdW is close kin to rev-vdW-DF2, so their agreement shows little, and RPBE has no dispersion, so it binds large fragments too weakly. A star marks what is adsorbed. Each fragment is alone in its cell on a clean face, where a film that grows is crowded and rough. Energies are electronic, with no zero-point energy unless they say so. Against 15 barriers of small molecules on Ru, Rh, Ir and NiAl, derived from measurements (three are those of functionals that match molecular beams, one of them RPBE), the mean absolute error was 0.41 eV (46% of the mean size) in rev-vdW-DF2, 0.50 (55%) in r²SCAN+rVV10, 0.35 (39%) in optB88-vdW and 0.16 (18%) in RPBE. On average rev-vdW-DF2 put the 7 from the gas 0.56 eV (77%) too low, the 5 splittings on the surface 0.29 eV (31%) too low and the 3 recombinations 0.28 eV (22%) too high. In rev-vdW-DF2, 29 differences between them of over 0.2 eV (0.87 on average) were 58% off, and 86% had the right sign. So rev-vdW-DF2 missed our pass mark (0.2 eV and 25%, with differences under 50% off and 85% right in sign). RPBE met it. Trends between faces are barely tested. No measured case had a halogen, a precursor or a large ligand, or was on Mo or a silicide. In all 26 whole reactions that were checked against tabulated enthalpies (of metal halides, carbonyls and RuO₄), all four methods put the way from the gaseous precursor to the film too far uphill, by a mean 1.6 to 1.9 eV a molecule (47% to 57% of the mean size). Their spread doesn't show this error, and how it's shared among the steps is unknown."], "members": [{"member": "Al₃Ta(110)", "rev-vdW-DF2": 0.86, "r²SCAN+rVV10": 0.91, "optB88-vdW": 0.88, "RPBE": 0.87}, {"member": "Al₃Ti(110)", "rev-vdW-DF2": 0.78, "r²SCAN+rVV10": 0.82, "optB88-vdW": 0.8, "RPBE": 0.79}, {"member": "D0₂₃-ZrAl₃(110)", "rev-vdW-DF2": 0.6, "r²SCAN+rVV10": 0.64, "optB88-vdW": 0.63, "RPBE": 0.55}, {"member": "γ-TiAl(110)", "rev-vdW-DF2": 0.77, "r²SCAN+rVV10": 0.84, "optB88-vdW": 0.79, "RPBE": 0.77}], "agreement": {"margin": 0.05, "all methods but RPBE": {"on_each_member's_sign": {"agree": 4, "disagree": 0}, "on_each_pair's_order": {"agree": 5, "disagree": 0, "too_close_to_tell": 1}}, "all methods": {"on_each_member's_sign": {"agree": 4, "disagree": 0}, "on_each_pair's_order": {"agree": 5, "disagree": 0, "too_close_to_tell": 1}}, "r²SCAN+rVV10 against rev-vdW-DF2": {"on_each_member's_sign": {"agree": 4, "disagree": 0}, "on_each_pair's_order": {"agree": 5, "disagree": 0, "too_close_to_tell": 1}, "mean_difference": 0.05, "mean_absolute_difference_as_percent_of_the_mean_size": 6.6, "mean_absolute_difference_in_changes_between_members_as_percent_of_their_mean_size": 12.7}, "optB88-vdW against rev-vdW-DF2": {"on_each_member's_sign": {"agree": 4, "disagree": 0}, "on_each_pair's_order": {"agree": 5, "disagree": 0, "too_close_to_tell": 1}, "mean_difference": 0.0225, "mean_absolute_difference_as_percent_of_the_mean_size": 3.0, "mean_absolute_difference_in_changes_between_members_as_percent_of_their_mean_size": 3.8}, "RPBE against rev-vdW-DF2": {"on_each_member's_sign": {"agree": 4, "disagree": 0}, "on_each_pair's_order": {"agree": 5, "disagree": 0, "too_close_to_tell": 1}, "mean_difference": -0.0075, "mean_absolute_difference_as_percent_of_the_mean_size": 2.3, "mean_absolute_difference_in_changes_between_members_as_percent_of_their_mean_size": 24.1}}}]}